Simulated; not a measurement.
{"step": "SiI4* → SiI3* + I*", "face": "IrSi(011)", "about": "Part of a network of reactions for the thermal atomic layer deposition of IrSi on itself. The slab was cut from the crystal at rev-vdW-DF2's lattice (a = 5.556, b = 3.295, c = 6.265 Å), and is 7.4 Å thick, with its lowest 50% of atoms held and Si outermost. In rev-vdW-DF2 it had the lowest surface energy, by only 1 to 3%, of 38 endings of 9 low-index faces that aren't polar, each in its smallest cell, at chemical potentials midway between those of the film's equilibria with its two neighbouring solids. In rev-vdW-DF2's tests of this slab with Cl, CO and an adatom, a finer k-mesh than the energies' moved an energy of adsorption by up to 0.03 eV (1.6%), and more held layers by 0.07 eV (4.1%), where the percentages are of those energies' mean size.", "method": "Plane-wave PAW DFT in our DFT code. rev-vdW-DF2 made the structures and vibrations, from starts that learned potentials proposed, and r²SCAN+rVV10, optB88-vdW and RPBE are single points on those structures. optB88-vdW is close kin to rev-vdW-DF2, so their agreement shows little, and RPBE has no dispersion, so it binds large fragments too weakly. A star marks what is adsorbed. Each fragment is alone in its cell on a clean face, where a film that grows is crowded and rough. Energies are electronic, with no zero-point energy unless they say so. The slab is Ir48Si48, with its lowest 48 atoms held, in a cell of 1.57 nm² by 27.5 Å, with a dipole correction. Its k-mesh is 2×2 shifted for structures and 2×2 shifted for energies, which are extrapolated from a Gaussian smearing of 0.2 eV. Each energy had a search for lower electronic states. rev-vdW-DF2's also tested for a magnet, and the other methods have spin only where it found one. Wavenumbers are with the slab held still, so by the reduced mass the stretch of a bond to one of its atoms is too low, by up to about half where that atom is much the lighter. Reactants and products are each at their lowest found, and apart, from runs that aren't among those timed here. For a metal complex that any cycle doses, a whole silane, H2, O2, O3 and N2O, that is only among the forms in which it lands from the gas. Free molecules and solids were relaxed in rev-vdW-DF2 too, in cells and meshes of their own, and each method has one cutoff for them and the slab. Atoms count as bonded within 1.22 times the sum of their covalent radii plus 0.1 Å, and hollows of different stacking aren't told apart.", "search": "The learned potential PET-MAD began 18 scans and 40 guesses with the bonds half made, and refined the lowest, which it also tried at 24 other places. Another learned potential climbed from 32 copies of the lowest tops. DFT tried 5 of the lowest paths, and a lower one may exist. Moves between sites and conformers are taken to be faster than the step. One calculator jumped between all these structures, which is the likely cause of any warning on its trajectory's energy.", "known_errors": ["Against 15 barriers of small molecules on Ru, Rh, Ir and NiAl, derived from measurements (three are those of functionals that match molecular beams, one of them RPBE), the mean absolute error was 0.41 eV (46% of the mean size) in rev-vdW-DF2, 0.50 (55%) in r²SCAN+rVV10, 0.35 (39%) in optB88-vdW and 0.16 (18%) in RPBE. On average rev-vdW-DF2 put the 7 from the gas 0.56 eV (77%) too low, the 5 splittings on the surface 0.29 eV (31%) too low and the 3 recombinations 0.28 eV (22%) too high. In rev-vdW-DF2, 29 differences between them of over 0.2 eV (0.87 on average) were 58% off, and 86% had the right sign. So rev-vdW-DF2 missed our pass mark (0.2 eV and 25%, with differences under 50% off and 85% right in sign). RPBE met it. Trends between faces are barely tested. No measured case had a halogen, a precursor or a large ligand, or was on Mo or a silicide.", "A random 162 steps were searched again on PET-MAD alone, about three times as hard and from another seed. In rev-vdW-DF2 its top was over 0.1 eV lower (about 14% of a typical barrier) in 24, and that much higher in 11. Only 10 of the lower ones were converged saddles that lead to the products, and those were at most 0.5 eV lower.", "As a test of the program alone, VASP made r²SCAN+rVV10 single points on the same structures for 1099 steps of smaller fragments without spin. Its barriers differed from our DFT code's by a mean 0.004 eV (0.6% of their mean size), and by at most 0.03."], "outcome": "The top is a saddle that was converged on DFT's forces, with a negative curvature along its mode. DFT relaxations from its two sides gave the structures before and after it. Those could stop at 0.05 eV/Å, so either may be a shelf and no true minimum. The Si–I distance is already 3.31 Å in the minimum before this saddle, which is past what counts as a bond. ", "top_above_the_free_molecule_eV": {"rev-vdW-DF2": -1.32, "r²SCAN+rVV10": -1.33, "optB88-vdW": -1.45, "RPBE": -0.11, "range": "1.34 eV, 127% of their mean size (0.13 eV without RPBE)", "signs": "agree"}, "rates": {"about": "By transition-state theory, at kT/h over the highest in free energy of the top and the two sides, with no tunnelling, diffusion or count of equivalent paths. Where two fragments meet, a constant is per site, and is to be multiplied by both coverages. The adsorbate's atoms vibrate harmonically on a rigid slab, with imaginary modes and those under 50 cm⁻¹ raised to that, which understates the entropy of what is loosely bound.", "°C": [200, 300, 400], "backward": {"rev-vdW-DF2_zero_point_change_to_the_top_eV": -0.01, "rev-vdW-DF2_prefactor_over_the_top_at_300_°C_per_s": "2.0e+12", "log10_rate_constant_per_s": {"rev-vdW-DF2": [-4.0, -1.1, 0.9], "r²SCAN+rVV10": [-7.2, -3.8, -1.4], "optB88-vdW": [-2.2, 0.3, 2.1], "RPBE": [-1.1, 1.3, 2.9], "range": [6.1, 5.1, 4.3], "range_without_RPBE": [5.0, 4.1, 3.5]}}}, "in_rev-vdW-DF2": {"apart": {"I*": "I to 1 Si", "SiI3*": "I to 1 Si (×2); Si to 1 Ir"}, "along_the_path": {"before": {"eV_against_the_top_on_the_structures_mesh": -0.11, "parting_Si2–I5_Å": 3.31, "bonded": "I to 1 Si (×2); I to 2 Ir and 1 Si"}, "top": {"eV_against_the_top_on_the_structures_mesh": 0.0, "parting_Si2–I5_Å": 3.6, "bonded": "I to 1 Si (×2); I to 1 Ir and 1 Si"}, "after": {"eV_against_the_top_on_the_structures_mesh": -1.18, "parting_Si2–I5_Å": 5.95, "bonded": "I to 1 Si (×2); Si to 1 Ir; I to 2 Ir"}}, "at_the_top": {"bonds_to_the_slab_Å": {"I1–Si(s)": [2.66], "I3–Si(s)": [2.66], "I5–Si(s)": [2.59], "I5–Ir(s)": [3.17]}, "own_bonds_Å": {"I1–Si2": 2.75, "Si2–I3": 2.76, "Si2–I4": 2.53}, "bader_charge_e": -0.65, "bader_charges_e": {"I1": -0.33, "Si2": 0.76, "I3": -0.33, "I4": -0.43, "I5": -0.32}, "work_function_eV": {"clean": 4.95, "with_it": 5.03}, "d_band_centre_of_the_bonded_atoms_when_clean_eV": -2.08, "largest_move_of_a_slab_atom_Å": 0.1, "wavenumbers_cm-1": "22i 15 18 23 27 37 40 51 68 91 102 115 208 222 309", "structure_Å": "I1 0.00 0.00 2.70; Si2 -0.79 2.28 4.02; I3 0.93 4.03 2.74; I4 0.63 1.93 6.08; I5 -3.62 3.51 2.17; Si(s) -0.43 0.37 0.09; Si(s) 0.84 3.74 0.10; Ir(s) -3.18 4.55 -0.79; Si(s) -5.14 3.33 0.08"}}, "notes": ["SiI4* has no energy, as it relaxed to SiI2* + 2 I*."], "doubts": ["Some of these results are doubtful; see the notes after them."], "notes_on_the_results": {"doubts": ["On PET-MAD the molecule broke as it landed in 17 of 64 tries, so it probably also has a faster way to split than this one."]}, "run_times": ["a search for a fragment's poses with the learned potential PET-MAD (101 atoms): 303 s on 16 vCPUs (AMD EPYC).", "a search for a step's saddles with the learned potential PET-MAD (101 atoms): 1,296 s on 16 vCPUs (AMD EPYC).", "rev-vdW-DF2 search for a saddle and its ends in our DFT code, with the learned potential PET-MAD choosing the steps, 6 runs (101 atoms): 256 to 6,486 s each on 16 vCPUs (AMD EPYC, Intel Xeon).", "rev-vdW-DF2 relaxation of a slab in our DFT code (96 atoms): 55 s on 16 vCPUs (AMD EPYC).", "rev-vdW-DF2 single point on a slab in our DFT code, with a search for lower electronic states, 3 runs (96 to 101 atoms): 26 to 315 s each on 16 vCPUs (AMD EPYC).", "r²SCAN+rVV10 single point on a slab in our DFT code, with a search for lower electronic states, 2 runs (96 to 101 atoms): 161 to 269 s each on 16 vCPUs (AMD EPYC).", "optB88-vdW single point on a slab in our DFT code, with a search for lower electronic states, 2 runs (96 to 101 atoms): 31 to 47 s each on 16 vCPUs (AMD EPYC).", "RPBE single point on a slab in our DFT code, with a search for lower electronic states, 2 runs (96 to 101 atoms): 26 to 43 s each on 16 vCPUs (AMD EPYC).", "searches for saddles and their ends with a learned potential, and not DFT (101 atoms): 15 s on one shared H100.", "rev-vdW-DF2 force constants of an adsorbate by finite differences in our DFT code (101 atoms): 1,433 s on 16 vCPUs (Intel Xeon)."]}